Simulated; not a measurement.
{"formula": "IrSbS", "space_group": "Pbca", "property": "self-trapping of a carrier as a small polaron", "of": {"carrier": "hole"}, "method": {"name": "r²SCAN supercell at one k-point, searched from several distortions in PBEsol, with the carrier's self-interaction avoided by taking its energy from an orbital of the distorted, neutral cell and its forces from a run with a twentieth of it", "program": "VASP 6.6.1, with our DFT code for the permittivities", "known_error": "In 34 cases in oxides and halides, of which only three were free holes, it agreed with measurement on whether a carrier traps itself."}, "notes": ["A starting distortion around a single atom was calculated for Ir, S and Sb. Much of the valence-band top lies on Ir.", "The values leave out spin–orbit coupling.", "The remaining notes are on the crystal's structure and ground state.", "The gap in r²SCAN is typically 20 to 30% too narrow, by our tests."], "caution": "Some of these results are doubtful; see the notes after them.", "values": {"trapping_energy_eV": 0.0}, "structure": {"cell": {"a": 6.074, "b": 6.159, "c": 12.189}, "sites": [["Ir", "8c", 0.0102, 0.1755, 0.1202], ["Sb", "8c", 0.118, 0.061, 0.3203], ["S", "8c", 0.1226, 0.6905, 0.5675]], "relaxed_in": "r²SCAN", "starting_structure": "a guess, made by putting other elements into another crystal's structure, and relaxing or resizing it with learned potentials"}, "ground_state": {"method": "r²SCAN", "program": "our DFT code", "energy_above_hull_meV_per_atom": 0, "magnetic_order": "none"}, "notes_on_the_results": {"notes": ["The supercell has 96 atoms, and its images lie 12.3 Å apart. In that cell, at one mean-value k-point, away from Γ, VASP relaxed four starting distortions with PBEsol, in which none bound the hole, and then the likeliest of them with r²SCAN. In r²SCAN, at that k-point, the undistorted cell's highest filled orbital is 56% on Ir, 25% on S and 19% on Sb, counting only what lies within spheres about the atoms.", "No self-trapped hole was found. From the likeliest starting structure it spread too far to count as localised in both functionals, even when the forces that it exerts on the atoms were artificially increased. So the trapping energy is given as 0. A large polaron, wider than the cell, isn't ruled out.", "Another form of this crystal is 4 meV per atom lower, so this one may be unstable to a distortion that this supercell can't hold."]}, "run_times": {"this_property": ["Our DFT code, r²SCAN single point (24 atoms, 24 k-points): 16 s on 4 vCPUs (AMD EPYC).", "Our DFT code, r²SCAN DFPT Γ-point phonons, permittivity and Born charges with their ground state (24 atoms, 48 k-points, further k-points of its own for the field's response): 2.7 min on 16 vCPUs (AMD EPYC)."]}}